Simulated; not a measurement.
{"material": "amorphous Ca₂La₂O₅ on Si", "family": "amorphous insulators on silicon, germanium and other cubic channels", "design": {"channel": "Si", "host": "La", "guest": "Ca", "share": 0.5, "nitrogen": 0}, "what": "one cell of amorphous Ca₂La₂O₅", "formula": "Ca22La22O55", "method": "Quenched from the melt with the learned potential PET-MAD, which also gave the vibrations, and relaxed with its cell in r²SCAN (our DFT code). The gap with vibrations is from one snapshot, so its difference from the gap at rest is noisy. A gap is at Γ. It passes over one filled level for every 20 anions, and up to as many empty ones that are spread over fewer than ten atoms. The optical permittivity is from r²SCAN in VASP.", "check_against_measurements": {"summary": "This method failed its check, against internal photoemission from one group on 12 channels and photoemission from seven groups on silicon. Between channels, a change in the insulator's conduction edge over the channel's valence edge was 0.68 eV off (root mean square), where 0.5 was allowed and predicting no change gives 0.70. A change of insulator was 0.69 eV off for electrons, against 0.64, and 0.87 for holes, against 0.92. Without silica, both were about twice as far off as predicting no change. Against internal photoemission, the conduction edges of insulators other than silica lay 0.5 eV too low on silicon, on average, and 0.5 eV too high on germanium. Barriers for holes were 0.7 eV too high on average, and Al₂O₃'s and HfO₂'s on silicon 0.9 to 2.3 eV too high. Nine of the alloy channels weren't compared, SiGe among them. The channel's gap, which the barrier for electrons subtracts, is unchecked, as are the density, the permittivity and the bonds.", "properties": {}}, "caveats": ["By our own rule, a cell is partly crystallised if its cations' strongest Bragg peak is over half a perfect crystal's. Glassy ones have 0.15 to 0.4 of it, and some lie between.", "The hybrid's gaps of these glasses can miss those of real films by about 2 eV either way. Silica's is 9.9 eV against a measured 8.9 (Afanas'ev and Stesmans, 2000)."], "quench_ps": 13.8, "partly_crystallised": false, "density_g_cm3": 4.395, "optical_permittivity_zz": 3.566, "gap_ev": {"r2scan": 3.42, "hse06": 4.398, "dielectric_dependent_pbe0": 5.385, "dielectric_dependent_pbe0_with_vibrations": 5.279}, "cations": {"Ca": {"anions_around": 4.909, "median_bond_angstrom": 2.31}, "La": {"anions_around": 5.636, "median_bond_angstrom": 2.417}}, "largest_force_left_ev_angstrom": 0.043, "structure_from_learned_potential": {"lattice_angstrom": [[12.198, 0.0, 0.0], [0.0, 12.198, 0.0], [0.0, 0.0, 12.198]], "sites_fractional": [["O", 0.3275, 0.0954, 0.3996], ["Ca", 0.8171, 0.7831, 0.7039], ["Ca", 0.6402, 0.0793, 0.256], ["Ca", 0.1681, 0.1953, 0.4711], ["O", 0.8197, 0.4242, 0.5571], ["O", 0.6211, 0.8467, 0.967], ["La", 0.1891, 0.8188, 0.4573], ["Ca", 0.1439, 0.4953, 0.3467], ["Ca", 0.9635, 0.017, 0.4296], ["La", 0.4509, 0.8553, 0.0729], ["O", 0.4853, 0.4096, 0.136], ["O", 0.6669, 0.2359, 0.5924], ["Ca", 0.7955, 0.5235, 0.7213], ["La", 0.3135, 0.6838, 0.8594], ["O", 0.5354, 0.2929, 0.3627], ["O", 0.787, 0.7411, 0.3857], ["O", 0.2714, 0.5336, 0.221], ["O", 0.7109, 0.4932, 0.3494], ["Ca", 0.3711, 0.362, 0.2775], ["O", 0.3801, 0.6045, 0.6956], ["La", 0.8711, 0.5763, 0.4492], ["Ca", 0.1581, 0.5679, 0.0746], ["O", 0.278, 0.4956, 0.9553], ["O", 0.9138, 0.8834, 0.841], ["O", 0.3856, 0.8663, 0.8431], ["La", 0.1567, 0.8214, 0.1594], ["O", 0.0185, 0.698, 0.0947], ["La", 0.657, 0.3676, 0.2], ["O", 0.6265, 0.5562, 0.6477], ["Ca", 0.9083, 0.1129, 0.1857], ["O", 0.0205, 0.4367, 0.0236], ["O", 0.1345, 0.8416, 0.6368], ["La", 0.3508, 0.2466, 0.749], ["O", 0.4663, 0.0911, 0.7199], ["La", 0.6355, 0.6622, 0.2972], ["O", 0.8705, 0.919, 0.5687], ["O", 0.5796, 0.0385, 0.4265], ["Ca", 0.1229, 0.278, 0.0459], ["O", 0.8105, 0.9932, 0.3159], ["La", 0.5023, 0.7092, 0.5811], ["O", 0.2445, 0.3574, 0.4198], ["La", 0.5617, 0.9302, 0.7947], ["La", 0.2425, 0.0932, 0.2309], ["O", 0.002, 0.1423, 0.581], ["La", 0.2815, 0.9603, 0.7017], ["O", 0.4838, 0.3192, 0.8657], ["Ca", 0.0973, 0.1879, 0.7431], ["O", 0.9768, 0.1781, 0.0224], ["O", 0.7434, 0.2051, 0.1604], ["Ca", 0.4361, 0.9289, 0.3734], ["O", 0.1845, 0.9844, 0.0849], ["O", 0.6927, 0.0603, 0.8461], ["La", 0.6215, 0.2183, 0.7792], ["O", 0.4687, 0.5621, 0.442], ["O", 0.976, 0.5338, 0.304], ["O", 0.2045, 0.6319, 0.4626], ["O", 0.2853, 0.7247, 0.0501], ["O", 0.4507, 0.3554, 0.6244], ["O", 0.7656, 0.6912, 0.1491], ["Ca", 0.5088, 0.4908, 0.7782], ["O", 0.2464, 0.148, 0.6321], ["O", 0.7593, 0.4576, 0.0588], ["O", 0.3611, 0.86, 0.5476], ["O", 0.5543, 0.7883, 0.4125], ["O", 0.0476, 0.8635, 0.3303], ["Ca", 0.0957, 0.6509, 0.6504], ["La", 0.6726, 0.651, 0.9859], ["Ca", 0.4085, 0.5678, 0.0798], ["La", 0.6178, 0.4182, 0.5074], ["O", 0.4895, 0.9834, 0.1938], ["Ca", 0.3714, 0.3362, 0.0076], ["La", 0.8601, 0.3239, 0.9588], ["O", 0.1293, 0.0242, 0.8034], ["Ca", 0.7833, 0.9473, 0.9571], ["O", 0.4985, 0.6986, 0.1707], ["Ca", 0.902, 0.5498, 0.139], ["O", 0.9718, 0.3187, 0.79], ["Ca", 0.3663, 0.6598, 0.3167], ["La", 0.883, 0.8237, 0.2304], ["O", 0.7509, 0.3542, 0.8], ["Ca", 0.9692, 0.7234, 0.9145], ["O", 0.1567, 0.4661, 0.657], ["La", 0.7102, 0.9043, 0.4757], ["O", 0.2743, 0.2582, 0.149], ["O", 0.1175, 0.645, 0.837], ["O", 0.6411, 0.8301, 0.6545], ["O", 0.0722, 0.1258, 0.3129], ["La", 0.3136, 0.4807, 0.554], ["O", 0.8051, 0.6561, 0.8561], ["O", 0.9108, 0.9481, 0.0897], ["O", 0.9156, 0.643, 0.6279], ["Ca", 0.0434, 0.0105, 0.9658], ["La", 0.1182, 0.4475, 0.8356], ["Ca", 0.9984, 0.9555, 0.6927], ["O", 0.4968, 0.6129, 0.9194], ["La", 0.857, 0.2656, 0.6336], ["O", 0.2127, 0.2769, 0.8785], ["O", 0.296, 0.8307, 0.2917], ["La", 0.4782, 0.1707, 0.5001]]}, "structure_after_r2scan": {"lattice_angstrom": [[12.19, 0.27, 0.029], [0.27, 12.227, 0.061], [0.029, 0.061, 12.219]], "sites_fractional": [["O", 0.3286, 0.0939, 0.4003], ["Ca", 0.8143, 0.7853, 0.7066], ["Ca", 0.628, 0.0835, 0.2604], ["Ca", 0.1693, 0.1962, 0.4663], ["O", 0.8182, 0.423, 0.5552], ["O", 0.6183, 0.8505, 0.9649], ["La", 0.1897, 0.8035, 0.4562], ["Ca", 0.1472, 0.5022, 0.3494], ["Ca", 0.9666, 0.0157, 0.4285], ["La", 0.4477, 0.8608, 0.0677], ["O", 0.485, 0.4089, 0.1371], ["O", 0.6714, 0.2351, 0.5893], ["Ca", 0.7922, 0.5219, 0.7197], ["La", 0.3127, 0.6869, 0.8564], ["O", 0.5364, 0.2894, 0.363], ["O", 0.7955, 0.7402, 0.3786], ["O", 0.2776, 0.5444, 0.2283], ["O", 0.7086, 0.495, 0.3483], ["Ca", 0.373, 0.3659, 0.2816], ["O", 0.3733, 0.6006, 0.6955], ["La", 0.8751, 0.5701, 0.4487], ["Ca", 0.1647, 0.5712, 0.0816], ["O", 0.2821, 0.5005, 0.9575], ["O", 0.911, 0.88, 0.8369], ["O", 0.3834, 0.8679, 0.8361], ["La", 0.1613, 0.8279, 0.1581], ["O", 0.0265, 0.7022, 0.0999], ["La", 0.6566, 0.3669, 0.2012], ["O", 0.6209, 0.5503, 0.6474], ["Ca", 0.904, 0.1123, 0.1847], ["O", 0.0263, 0.4427, 0.0244], ["O", 0.1238, 0.8569, 0.6264], ["La", 0.3404, 0.2479, 0.7561], ["O", 0.4723, 0.0901, 0.7115], ["La", 0.6513, 0.6667, 0.2848], ["O", 0.8656, 0.9237, 0.5703], ["O", 0.5747, 0.0308, 0.4281], ["Ca", 0.118, 0.2795, 0.0647], ["O", 0.8118, 0.9917, 0.3155], ["La", 0.5016, 0.7014, 0.5801], ["O", 0.2443, 0.3596, 0.4214], ["La", 0.5591, 0.93, 0.788], ["La", 0.2563, 0.0927, 0.2284], ["O", 0.0022, 0.1451, 0.5789], ["La", 0.2742, 0.9637, 0.6931], ["O", 0.4779, 0.3143, 0.8676], ["Ca", 0.1015, 0.2064, 0.7296], ["O", 0.9716, 0.1872, 0.0256], ["O", 0.7352, 0.2007, 0.1666], ["Ca", 0.4328, 0.9251, 0.3779], ["O", 0.1968, 0.9883, 0.0796], ["O", 0.6892, 0.0559, 0.8415], ["La", 0.6161, 0.2165, 0.7748], ["O", 0.455, 0.5556, 0.4495], ["O", 0.9784, 0.529, 0.3007], ["O", 0.1635, 0.6173, 0.4956], ["O", 0.29, 0.7279, 0.0485], ["O", 0.4538, 0.3482, 0.6277], ["O", 0.7763, 0.702, 0.1382], ["Ca", 0.5063, 0.4837, 0.7791], ["O", 0.2548, 0.1425, 0.6247], ["O", 0.7605, 0.4639, 0.0647], ["O", 0.355, 0.8504, 0.5458], ["O", 0.5521, 0.777, 0.405], ["O", 0.0526, 0.8622, 0.3313], ["Ca", 0.075, 0.679, 0.6547], ["La", 0.6717, 0.6536, 0.9821], ["Ca", 0.4144, 0.5682, 0.0731], ["La", 0.6148, 0.4146, 0.5056], ["O", 0.4729, 0.9899, 0.1928], ["Ca", 0.3684, 0.333, 0.0124], ["La", 0.8617, 0.3339, 0.9531], ["O", 0.1216, 0.039, 0.797], ["Ca", 0.7827, 0.9488, 0.9573], ["O", 0.5103, 0.6966, 0.1568], ["Ca", 0.9069, 0.5519, 0.1372], ["O", 0.9706, 0.3357, 0.7872], ["Ca", 0.3904, 0.6619, 0.3067], ["La", 0.8914, 0.8264, 0.2272], ["O", 0.7435, 0.3512, 0.8002], ["Ca", 0.9675, 0.7249, 0.9213], ["O", 0.2042, 0.3776, 0.6891], ["La", 0.7124, 0.8985, 0.473], ["O", 0.2765, 0.2638, 0.1601], ["O", 0.1158, 0.6475, 0.8308], ["O", 0.6387, 0.8241, 0.6492], ["O", 0.0757, 0.1234, 0.3094], ["La", 0.3087, 0.4747, 0.5609], ["O", 0.8091, 0.6528, 0.8559], ["O", 0.9199, 0.9522, 0.0849], ["O", 0.9042, 0.6418, 0.6251], ["Ca", 0.052, 0.0246, 0.9654], ["La", 0.1244, 0.4483, 0.8447], ["Ca", 0.9886, 0.9706, 0.6939], ["O", 0.4986, 0.6133, 0.9127], ["La", 0.8531, 0.2641, 0.6344], ["O", 0.2131, 0.2767, 0.905], ["O", 0.2986, 0.8248, 0.293], ["La", 0.4718, 0.1679, 0.5064]]}, "run_times": ["r²SCAN and HSE06 on the channel's crystal in our DFT code (8 atoms): 26 s on 16 vCPUs (Intel Xeon).", "melt, quench and vibrations of the glass with PET-MAD, 6 runs (99 atoms): 1,906 to 2,664 s each on 4 vCPUs (AMD EPYC).", "r²SCAN relaxation of the glass in our DFT code, 6 runs (99 atoms): 201 to 595 s each on 16 vCPUs (AMD EPYC).", "levels of the glass in our DFT code, once with HSE06 and twice with dielectric-dependent PBE0, 6 runs (99 atoms): 333 to 953 s each on 16 vCPUs (AMD EPYC, Intel Xeon).", "melt and quench of the insulator on the channel with PET-MAD, 10 runs (212 atoms): 420 to 1,772 s each on 16 vCPUs (AMD EPYC, Intel Xeon).", "r²SCAN relaxation of the stack in our DFT code, 10 runs (212 atoms): 165 to 870 s each on 16 vCPUs (AMD EPYC, Intel Xeon)."]}